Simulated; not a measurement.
{"series": "Capture at the (0/-1) level of Al_Hf in Hf₀.₅Zr₀.₅O₂ in hafnia's polar orthorhombic form, with Hf and Zr in alternate (001) planes, alone and with a neighbouring defect", "what_changes": "the neighbour", "about": "These values are gathered from the members' own records, and the series may have further members that aren't given here. A pair of members is compared in the methods that have both. The methods disagree on it if two put it in opposite orders, each by more than any stated margin, and it's otherwise too close to tell if one is within that margin. Signs are counted likewise. A percentage is null where the mean size is within the margin. Agreement between methods doesn't show that they're right.", "quantities": [{"quantity": "the level above the valence band, in eV", "methods_and_checks": ["DFT, in supercells of 120 to 224 sites, with the screened hybrid HSE06, r²SCAN with 1/ε∞ of exact exchange (DD-r²SCAN), the middle-range hybrid HISS and plain r²SCAN. Each has its own band edges and its own curves, along the line between the two charges' minima. A small v is a vacancy. HSE06's levels passed their lab check, missing 55 measured ones, mostly in Si, Ge and GaN, by 0.13 eV on average (10% of the gap), while HISS's and r²SCAN's failed it. HSE06's differences within a host missed by 0.14 eV, nearly their own mean size, its only three in oxides were about 0.4 eV too shallow, and no gate oxide or silicon nitride was checked."], "members": [{"member": "Al_Hf", "note": "Its own record has further notes. The search for starts, in HSE06 or r²SCAN, met a state well under its own lowest Al_Hf(0), at this charge or another, in which the host had rearranged further or another defect had formed. That state wasn't taken as a start.", "HSE06": 1.05, "DD-r²SCAN": 1.48, "HISS": 1.62}, {"member": "Al_Hf–v_O", "note": "It lies on site 3 of O's 4 kinds (2 Hf and 2 Zr at a mean 2.19 Å in the crystal).", "HSE06": 4.32, "DD-r²SCAN": 4.74, "HISS": 4.99, "r²SCAN": 3.55}, {"member": "Al_Hf–H_i", "note": "-1 is never the stable charge. Its own record has further notes.", "HSE06": 5.44, "DD-r²SCAN": 5.83, "HISS": 6.1}, {"member": "Al_Hf–F_O", "note": "It lies on site 2 of O's 4 kinds (2 Hf and 1 Zr at a mean 2.11 Å in the crystal). Its own record has further notes. It's outside the gap in r²SCAN.", "HSE06": 5.41, "DD-r²SCAN": 5.81, "HISS": 6.09, "r²SCAN": 4.57}, {"member": "Al_Hf–Al_Hf", "note": "-1 is never the stable charge. Its own record has further notes.", "HSE06": 2.03, "DD-r²SCAN": 2.18, "r²SCAN": 1.01}, {"member": "Al_Hf–Sc_Hf", "note": "-1 is never the stable charge. Its own record has further notes.", "HSE06": 1.87, "DD-r²SCAN": 1.98, "HISS": 2.39, "r²SCAN": 0.8}, {"member": "Al_Hf–Ti_Hf", "note": "Its own record has further notes. The search for starts, in HSE06 or r²SCAN, met a state well under its own lowest Al_Hf–Ti_Hf(0), at this charge or another, in which the host had rearranged further or another defect had formed. That state wasn't taken as a start.", "HSE06": 1.11, "DD-r²SCAN": 1.54, "HISS": 1.66, "r²SCAN": 0.45}, {"member": "Al_Hf–Ga_Hf", "note": "-1 is never the stable charge. Its own record has further notes.", "HSE06": 2.04, "DD-r²SCAN": 2.18, "r²SCAN": 1.01}, {"member": "Al_Hf–Y_Hf", "note": "-1 is never the stable charge. Its own record has further notes.", "HSE06": 1.72, "DD-r²SCAN": 1.84, "r²SCAN": 0.64}, {"member": "Al_Hf–Y_Zr", "note": "-1 is never the stable charge. Its own record has further notes.", "HSE06": 1.73, "DD-r²SCAN": 1.85, "HISS": 2.26, "r²SCAN": 0.65}, {"member": "Al_Hf–La_Hf", "note": "-1 is never the stable charge. Its own record has further notes.", "HSE06": 1.93, "DD-r²SCAN": 2.14, "HISS": 2.56, "r²SCAN": 0.92}, {"member": "Al_Hf–La_Zr", "note": "-1 is never the stable charge. Its own record has further notes.", "HSE06": 1.81, "DD-r²SCAN": 2.03, "HISS": 2.45, "r²SCAN": 0.79}, {"member": "Al_Hf–Ta_Hf", "HSE06": 4.95, "DD-r²SCAN": 5.29, "HISS": 5.48, "r²SCAN": 4.22}, {"member": "Al_Hf–W_Hf", "HSE06": 3.86, "DD-r²SCAN": 4.12, "HISS": 4.32, "r²SCAN": 3.17}]}, {"quantity": "the mean of the two charges' relaxation energies, in eV", "methods_and_checks": ["DFT, in supercells of 120 to 224 sites, with the screened hybrid HSE06, r²SCAN with 1/ε∞ of exact exchange (DD-r²SCAN), the middle-range hybrid HISS and plain r²SCAN. Each has its own band edges and its own curves, along the line between the two charges' minima. A small v is a vacancy. These missed their lab check: 20 in HSE06, mostly in GaN, were too large by 0.17 eV on average (53% of their mean), as an offset and not a factor, though changes within a host were good to 28%."], "members": [{"member": "Al_Hf", "note": "Its own record has further notes. HSE06's and r²SCAN's rest on an extended curve.", "HSE06": 1.39, "DD-r²SCAN": 1.45, "r²SCAN": 1.12}, {"member": "Al_Hf–v_O", "note": "It lies on site 3 of O's 4 kinds (2 Hf and 2 Zr at a mean 2.19 Å in the crystal).", "HSE06": 0.89, "DD-r²SCAN": 0.91, "HISS": 0.97, "r²SCAN": 0.8}, {"member": "Al_Hf–H_i", "note": "-1 is never the stable charge. Its own record has further notes. HSE06's, DD-r²SCAN's and HISS's rest on an extended curve.", "HSE06": 0.86, "DD-r²SCAN": 0.93, "HISS": 0.96}, {"member": "Al_Hf–F_O", "note": "It lies on site 2 of O's 4 kinds (2 Hf and 1 Zr at a mean 2.11 Å in the crystal). Its own record has further notes. HSE06's, DD-r²SCAN's, HISS's and r²SCAN's rest on an extended curve.", "HSE06": 0.92, "DD-r²SCAN": 0.99, "HISS": 0.99}, {"member": "Al_Hf–Al_Hf", "note": "-1 is never the stable charge. Its own record has further notes. HSE06's, DD-r²SCAN's, HISS's and r²SCAN's rest on an extended curve.", "HSE06": 3.44, "DD-r²SCAN": 3.56, "HISS": 4.1, "r²SCAN": 2.78}, {"member": "Al_Hf–Sc_Hf", "note": "-1 is never the stable charge. Its own record has further notes. HSE06's, HISS's and r²SCAN's rest on an extended curve. In r²SCAN the relaxation energy of Al_Hf–Sc_Hf(0) is from a calculated point that the curves leave out, where the carrier has partly spread.", "HSE06": 3.48, "DD-r²SCAN": 3.56, "HISS": 4.24}, {"member": "Al_Hf–Ti_Hf", "note": "Its own record has further notes. HSE06's, DD-r²SCAN's and r²SCAN's rest on an extended curve.", "HSE06": 1.73, "DD-r²SCAN": 1.78, "HISS": 1.91, "r²SCAN": 1.42}, {"member": "Al_Hf–Ga_Hf", "note": "-1 is never the stable charge. Its own record has further notes. HSE06's, DD-r²SCAN's, HISS's and r²SCAN's rest on an extended curve.", "HSE06": 3.45, "DD-r²SCAN": 3.58, "HISS": 4.11, "r²SCAN": 2.79}, {"member": "Al_Hf–Y_Hf", "note": "-1 is never the stable charge. Its own record has further notes. HSE06's and HISS's rest on an extended curve. In r²SCAN the relaxation energy of Al_Hf–Y_Hf(0) is from a calculated point that the curves leave out, where the carrier has partly spread.", "HSE06": 3.43, "DD-r²SCAN": 3.53, "HISS": 4.22}, {"member": "Al_Hf–Y_Zr", "note": "-1 is never the stable charge. Its own record has further notes. HSE06's, DD-r²SCAN's, HISS's and r²SCAN's rest on an extended curve. In r²SCAN the relaxation energy of Al_Hf–Y_Zr(0) is from a calculated point that the curves leave out, where the carrier has partly spread.", "HSE06": 3.58, "DD-r²SCAN": 3.72, "HISS": 4.28}, {"member": "Al_Hf–La_Hf", "note": "-1 is never the stable charge. Its own record has further notes. HSE06's, DD-r²SCAN's, HISS's and r²SCAN's rest on an extended curve. In r²SCAN the relaxation energy of Al_Hf–La_Hf(0) is from a calculated point that the curves leave out, where the carrier has partly spread.", "HSE06": 3.33, "DD-r²SCAN": 3.37, "HISS": 3.84}, {"member": "Al_Hf–La_Zr", "note": "-1 is never the stable charge. Its own record has further notes. HSE06's, DD-r²SCAN's, HISS's and r²SCAN's rest on an extended curve. In r²SCAN the relaxation energy of Al_Hf–La_Zr(0) is from a calculated point that the curves leave out, where the carrier has partly spread.", "HSE06": 3.26, "DD-r²SCAN": 3.32, "HISS": 3.8}, {"member": "Al_Hf–Ta_Hf", "note": "r²SCAN's rests on an extended curve.", "HSE06": 0.89, "DD-r²SCAN": 0.95, "HISS": 1.02, "r²SCAN": 0.75}, {"member": "Al_Hf–W_Hf", "HSE06": 0.95, "DD-r²SCAN": 0.99, "HISS": 1.04, "r²SCAN": 0.85}]}, {"quantity": "the classical barrier to capturing an electron, in eV, where the level is in the gap and the curves give one under 2.5", "methods_and_checks": ["DFT, in supercells of 120 to 224 sites, with the screened hybrid HSE06, r²SCAN with 1/ε∞ of exact exchange (DD-r²SCAN), the middle-range hybrid HISS and plain r²SCAN. Each has its own band edges and its own curves, along the line between the two charges' minima. A small v is a vacancy. These missed their lab check: half of 16 in HSE06 were 0.12 to 2.3 eV where the measured activation energy is under 0.09, so a high one doesn't show that the real capture is slow."], "members": [{"member": "Al_Hf", "note": "Its own record has further notes."}, {"member": "Al_Hf–v_O", "note": "It lies on site 3 of O's 4 kinds (2 Hf and 2 Zr at a mean 2.19 Å in the crystal).", "HSE06": 0.07, "r²SCAN": 0.01}, {"member": "Al_Hf–H_i", "note": "-1 is never the stable charge. Its own record has further notes. HSE06's and DD-r²SCAN's rest on an extended curve.", "DD-r²SCAN": 0.04, "HISS": 0.08}, {"member": "Al_Hf–F_O", "note": "It lies on site 2 of O's 4 kinds (2 Hf and 1 Zr at a mean 2.11 Å in the crystal). Its own record has further notes. HSE06's and DD-r²SCAN's rest on an extended curve.", "DD-r²SCAN": 0.04, "HISS": 0.08}, {"member": "Al_Hf–Al_Hf", "note": "-1 is never the stable charge. Its own record has further notes. HSE06's, DD-r²SCAN's, HISS's and r²SCAN's rest on an extended curve.", "HSE06": 0.02, "DD-r²SCAN": 0.0, "HISS": 0.04, "r²SCAN": 0.01}, {"member": "Al_Hf–Sc_Hf", "note": "-1 is never the stable charge. Its own record has further notes. HSE06's, DD-r²SCAN's, HISS's and r²SCAN's rest on an extended curve.", "HSE06": 0.01, "DD-r²SCAN": 0.0, "HISS": 0.03, "r²SCAN": 0.0}, {"member": "Al_Hf–Ti_Hf", "note": "Its own record has further notes."}, {"member": "Al_Hf–Ga_Hf", "note": "-1 is never the stable charge. Its own record has further notes. HSE06's, DD-r²SCAN's, HISS's and r²SCAN's rest on an extended curve.", "HSE06": 0.02, "DD-r²SCAN": 0.0, "HISS": 0.04, "r²SCAN": 0.01}, {"member": "Al_Hf–Y_Hf", "note": "-1 is never the stable charge. Its own record has further notes. HSE06's, DD-r²SCAN's, HISS's and r²SCAN's rest on an extended curve.", "HSE06": 0.01, "DD-r²SCAN": 0.0, "HISS": 0.02, "r²SCAN": 0.0}, {"member": "Al_Hf–Y_Zr", "note": "-1 is never the stable charge. Its own record has further notes. HSE06's, DD-r²SCAN's, HISS's and r²SCAN's rest on an extended curve.", "HSE06": 0.02, "DD-r²SCAN": 0.0, "HISS": 0.04, "r²SCAN": 0.0}, {"member": "Al_Hf–La_Hf", "note": "-1 is never the stable charge. Its own record has further notes. HSE06's, DD-r²SCAN's and HISS's rest on an extended curve.", "HSE06": 0.01, "DD-r²SCAN": 0.0, "HISS": 0.02}, {"member": "Al_Hf–La_Zr", "note": "-1 is never the stable charge. Its own record has further notes. HSE06's and HISS's rest on an extended curve.", "HSE06": 0.01, "HISS": 0.02}, {"member": "Al_Hf–Ta_Hf", "note": "DD-r²SCAN's and r²SCAN's rest on an extended curve.", "HSE06": 0.01, "DD-r²SCAN": 0.01, "HISS": 0.0, "r²SCAN": 0.08}, {"member": "Al_Hf–W_Hf", "HSE06": 0.19, "DD-r²SCAN": 0.42, "HISS": 0.33, "r²SCAN": 0.07}]}, {"quantity": "the classical barrier to capturing a hole, in eV, where the level is in the gap and the curves give one under 2.5", "methods_and_checks": ["DFT, in supercells of 120 to 224 sites, with the screened hybrid HSE06, r²SCAN with 1/ε∞ of exact exchange (DD-r²SCAN), the middle-range hybrid HISS and plain r²SCAN. Each has its own band edges and its own curves, along the line between the two charges' minima. A small v is a vacancy. These missed their lab check: half of 16 in HSE06 were 0.12 to 2.3 eV where the measured activation energy is under 0.09, so a high one doesn't show that the real capture is slow."], "members": [{"member": "Al_Hf", "note": "Its own record has further notes. HSE06's, DD-r²SCAN's and r²SCAN's rest on an extended curve.", "HSE06": 0.01, "DD-r²SCAN": 0.0, "HISS": 0.0, "r²SCAN": 0.09}, {"member": "Al_Hf–v_O", "note": "It lies on site 3 of O's 4 kinds (2 Hf and 2 Zr at a mean 2.19 Å in the crystal). HSE06's is over 2.5."}, {"member": "Al_Hf–H_i", "note": "-1 is never the stable charge. Its own record has further notes. HSE06's is over 2.5."}, {"member": "Al_Hf–F_O", "note": "It lies on site 2 of O's 4 kinds (2 Hf and 1 Zr at a mean 2.11 Å in the crystal). Its own record has further notes. HSE06's is over 2.5."}, {"member": "Al_Hf–Al_Hf", "note": "-1 is never the stable charge. Its own record has further notes."}, {"member": "Al_Hf–Sc_Hf", "note": "-1 is never the stable charge. Its own record has further notes."}, {"member": "Al_Hf–Ti_Hf", "note": "Its own record has further notes. HSE06's, DD-r²SCAN's and r²SCAN's rest on an extended curve.", "HSE06": 0.05, "DD-r²SCAN": 0.0, "HISS": 0.01}, {"member": "Al_Hf–Ga_Hf", "note": "-1 is never the stable charge. Its own record has further notes."}, {"member": "Al_Hf–Y_Hf", "note": "-1 is never the stable charge. Its own record has further notes."}, {"member": "Al_Hf–Y_Zr", "note": "-1 is never the stable charge. Its own record has further notes."}, {"member": "Al_Hf–La_Hf", "note": "-1 is never the stable charge. Its own record has further notes.", "DD-r²SCAN": 0.06, "HISS": 0.07}, {"member": "Al_Hf–La_Zr", "note": "-1 is never the stable charge. Its own record has further notes.", "DD-r²SCAN": 0.05, "HISS": 0.07}, {"member": "Al_Hf–Ta_Hf", "note": "HSE06's is over 2.5."}, {"member": "Al_Hf–W_Hf", "note": "HSE06's and r²SCAN's rest on an extended curve."}]}]}